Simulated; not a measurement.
{"formula": "GaAlN2", "space_group": "P3m1", "property": "spontaneous polarisation and its reversal", "method": {"name": "r²SCAN, by the Berry phase along a path from a relaxed non-polar structure, at 0 K", "program": "The DFT code, with our own scripts for that structure, the path, the branch and the barrier", "known_error": "In our tests on 22 ferroelectric phases, the polarisation at 0 K was typically 28% from the one measured at finite temperature and usually too high, by half or more in all five with barriers under 5 meV per atom. At worst it was 6.6 times the measured one in SrBi₂Ta₂O₉ and 3.5 times in Sn₂P₂S₆, or 1.9 and 2.3 times other published values, which we took up only after seeing those misses. No measurement tests the barrier or the field."}, "notes": ["The polarisation is the change from the reference, a non-polar structure halfway to the reversed crystal, on the one branch that the Berry phase follows over 6 points of a path from there to the crystal, which are interpolated and not relaxed. It is the charge that this route carries, and one that moves other atoms, or turns whole molecules, can give another size or the opposite sign.", "The reference was relaxed with its symmetry held, and is given with its own axes, origin and order of sites.", "The shifts of the crystal's sites run from the reference to the crystal, and are measured from the mean of the N atoms.", "The reference is the top of the path. Another route could be easier.", "The ideal field comes from the path's steepest slope of the energy against the polarisation, with the whole crystal turning over at once. Real crystals switch at far lower fields, by moving the walls between domains, if they don't break down first.", "The remaining notes are on the crystal's structure and ground state.", "The gap in r²SCAN is typically 20 to 30% too narrow, by our tests."], "structure": {"cell": {"a": 3.143, "c": 5.093}, "sites": [["Ga", "1a", 0, 0, 0], ["Al", "1b", "1/3", "2/3", 0.498], ["N", "1a", 0, 0, 0.3852], ["N", "1b", "1/3", "2/3", 0.8698]], "relaxed_in": "r²SCAN", "starting_structure": "a calculated one from the Materials Project"}, "values": {"spontaneous_polarisation_μC_per_cm2": 135, "switching_barrier_upper_bound_meV_per_atom": 212, "polar_well_depth_upper_bound_meV_per_atom": 212, "ideal_switching_field_upper_bound_MV_per_cm": 42.8, "its_components_along_the_axes_μC_per_cm2": {"c": 135}, "quanta_between_branches_μC_per_cm2": {"c": 187}, "shifts_along_the_polarisation_Å": {"Ga": 0.62, "Al": 0.61, "N1": 0.04, "N2": -0.04}, "reference_band_gap_eV": 2.42, "reference_energy_above_the_crystal_meV_per_atom": 212, "reference_structure": {"space_group": "P-6m2", "cell": {"a": 3.301, "c": 4.423}, "sites": [["Ga", "1a", 0, 0, 0], ["Al", "1d", "1/3", "2/3", 0.5], ["N", "1b", 0, 0, 0.5], ["N", "1c", "1/3", "2/3", 0]]}}, "ground_state": {"method": "r²SCAN", "program": "dft", "energy_above_hull_meV_per_atom": 8, "magnetic_order": "none"}, "notes_on_the_results": {"notes": ["The path has a gap at every point that was calculated.", "Another reference, in space group P4/mmm, lies 351 meV per atom above the crystal. Its unrelaxed path's barrier is 457 meV per atom. It gives the same polarisation."]}, "run_times": {"this_property": ["The learned potential PET-OMat, screening of polarisation-switching paths (4 atoms, 2 paths): 14 s on 4 vCPUs (AMD EPYC).", "r²SCAN relaxation, 4 runs (4 atoms): from 2 s (245 k-points, 2 steps) to 14 s (245 k-points, 18 steps) on 4 vCPUs (AMD EPYC), summing to 28 s.", "r²SCAN single point, 2 runs (4 atoms): 2 s (1,089 k-points) and 2 s (972 k-points) on 4 vCPUs (AMD EPYC).", "r²SCAN single point with band energies, 4 runs (4 atoms): from 1 s (245 k-points, bands at 3 k-points) to 2 s (256 k-points, bands at 159 k-points) on 4 vCPUs (AMD EPYC), summing to 6 s.", "r²SCAN single point with Berry-phase polarisation, 12 runs (4 atoms, 968 k-points): 3 to 8 s each on 4 vCPUs (AMD EPYC), summing to 71 s.", "Together these used 8.2 vCPU-minutes."]}}